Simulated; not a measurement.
{"formula": "PdCuGa", "space_group": "P3m1", "property": "relaxed structure and formation energy", "method": {"name": "r²SCAN", "program": "dft", "known_error": "On alloys and other crystals with few anions or none in our tests, it missed measured formation enthalpies by 0.05 eV per atom and volumes by 1.5% on average. Its competing phases and elements may have used any of our builds. Put on one zero, their energies agreed within 0.13 meV per atom in nine of ten, but about one magnetic run in fifty ended in another state."}, "notes": ["The hull is built from a list of measured and predicted phases of these elements, in the same method. Most of those were relaxed by a learned potential and then loosely by DFT, which in a few left the potential's cell as it was.", "In our tests the cohesive energies of 22 transition metals missed by 0.4 eV per atom on average, and a compound carries its elements' errors in proportion.", "The states at the Fermi level are averaged over about 0.1 eV.", "The formation energy is relative to fcc Pd (ferromagnetic in r²SCAN, unlike the real metal; the moments lower that metal by about 10 meV per Pd atom), fcc Cu and α-Ga.", "Our list of phases has no other structure of this formula, so none was compared."], "structure": {"cell": {"a": 4.128, "c": 2.771}, "sites": [["Pd", "1a", 0, 0, 0], ["Cu", "1b", "1/3", "2/3", 0.4601], ["Ga", "1c", "2/3", "1/3", 0.5922]], "relaxed_in": "r²SCAN", "before_relaxation": {"source": "a calculated one from the Alexandria database", "space_group": "P3m1", "cell": {"a": 4.181, "c": 2.803}, "sites": [["Pd", "1a", 0, 0, 0], ["Cu", "1b", "1/3", "2/3", 0.4595], ["Ga", "1c", "2/3", "1/3", 0.6061]]}}, "values": {"formation_energy_eV_per_atom": -0.346, "energy_above_hull_meV_per_atom": 92, "cohesive_energy_eV_per_atom": 3.96, "band_gap_eV": 0.0, "states_at_fermi_level_per_eV_per_atom": 0.33, "unenhanced_sommerfeld_coefficient_mJ_per_K2_per_mol_of_atoms": 0.78, "density_g_per_cm3": 9.73, "volume_Å3_per_atom": 13.63, "magnetic_order": "none", "dimensions_of_bonding": 3, "is_polar": true, "nearest_neighbours_Å": {"Cu–Ga": 2.41, "Pd–Ga": 2.64}, "neighbours": {"Pd": "6 Ga (3 at 2.64 and 3 at 2.89 Å), 6 Cu (3 at 2.70 and 3 at 2.81 Å) and 2 Pd at 2.77 Å", "Cu": "3 Ga at 2.41 Å, 6 Pd (3 at 2.70 and 3 at 2.81 Å) and 2 Cu at 2.77 Å", "Ga": "3 Cu at 2.41 Å, 6 Pd (3 at 2.64 and 3 at 2.89 Å) and 2 Ga at 2.77 Å"}, "lowest_mixture_of_other_formulas": [{"formula": "PdGa", "space_group": "P2_13", "share_of_atoms": 0.667, "formation_energy_eV_per_atom": -0.656, "structure_is_from": "the Materials Project"}, {"formula": "Cu", "share_of_atoms": 0.333}], "energy_above_that_mixture_meV_per_atom": 92}, "notes_on_the_results": {"notes": ["DFT reaches this structure both by itself and after a learned potential has taken the relaxation's first steps. No distortion of lower symmetry was looked for, except any that an order of spins or orbitals brings, so the crystal may be unstable against one.", "No lower state came from starting with parallel spins."]}, "run_times": {"relaxation_and_ground_state": ["The learned potential PET-MAD, first guess at the structure, which DFT may not use (3 atoms): 10 s on 4 vCPUs (Intel Xeon).", "r²SCAN single point, 5 runs (3 atoms): from 7 s (243 k-points, spin-polarised) to 15 s (975 k-points, spin-polarised, light settings) on 4 vCPUs (Intel Xeon), summing to 57 s.", "r²SCAN relaxation, 2 runs (3 atoms): 12 s (480 k-points, 5 steps) and 24 s (1,125 k-points, 8 steps) on 4 vCPUs (Intel Xeon).", "r²SCAN relaxation (3 atoms, 6,144 k-points, 6 steps): 8 s on 16 vCPUs (AMD EPYC).", "r²SCAN single point with band energies (3 atoms, 1,125 k-points, bands at 580 k-points): 38 s on 4 vCPUs (Intel Xeon).", "Together these used 12 vCPU-minutes."]}}